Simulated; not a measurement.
{"formula": "RuIn3", "space_group": "P4_2/mnm", "property": "relaxed structure and formation energy", "method": {"name": "r²SCAN", "program": "dft", "known_error": "On alloys and other crystals with few anions or none in our tests, it missed measured formation enthalpies by 0.05 eV per atom and volumes by 1.5% on average."}, "notes": ["A learned potential took the relaxation's first steps, and DFT finished it. No distortion of lower symmetry was looked for, except any that an order of spins or orbitals brings, so the crystal may be unstable against one.", "The hull is built from a list of measured and predicted phases of these elements, in the same method. Most of those were relaxed by a learned potential and then loosely by DFT, which in a few left the potential's cell as it was.", "In our tests the cohesive energies of 22 transition metals missed by 0.4 eV per atom on average, and a compound carries its elements' errors in proportion.", "A label such as In1 counts that element's sites, in the structure's order.", "The formation energy is relative to hcp Ru and tetragonal In.", "Our list of phases has no other structure of this formula, so none was compared.", "In an intermetallic compound, boride, carbide or silicide of a transition metal, the gap in r²SCAN can be too wide as well as too narrow."], "caution": "Some of these results are doubtful; see the notes after them.", "structure": {"cell": {"a": 7.022, "c": 7.298}, "sites": [["Ru", "4f", 0.156, 0.156, 0], ["In", "4c", 0, 0.5, 0], ["In", "8j", 0.3448, 0.3448, 0.2636]], "relaxed_in": "r²SCAN", "before_relaxation": {"source": "a calculated one from the Materials Project", "space_group": "P-4n2", "cell": {"a": 7.092, "c": 7.355}, "sites": [["Ru", "4f", 0.1542, 0.3458, 0.25], ["In", "4e", 0, 0, 0.2431], ["In", "8i", 0.1522, 0.6591, 0.4887]]}}, "values": {"formation_energy_eV_per_atom": -0.243, "energy_above_hull_meV_per_atom": 0, "cohesive_energy_eV_per_atom": 3.62, "band_gap_eV": 0.39, "gap_is_direct": false, "least_direct_gap_eV": 0.77, "density_g_per_cm3": 8.22, "volume_Å3_per_atom": 22.49, "magnetic_order": "none", "dimensions_of_bonding": 3, "is_polar": false, "nearest_neighbours_Å": {"Ru–In": 2.65}, "neighbours": {"Ru": "8 In (2 at 2.65, 2 at 2.69 and 4 at 2.78 Å) and 1 Ru at 3.10 Å", "In1": "2 Ru at 2.65 Å (180° apart) and 8 In (4 at 3.17 and 4 at 3.28 Å)", "In2": "3 Ru (1 at 2.69 and 2 at 2.78 Å) and 6 In at 3.08 to 3.45 Å"}, "lowest_mixture_of_other_formulas": [{"formula": "RuIn6", "space_group": "Cmcm", "share_of_atoms": 0.875, "formation_energy_eV_per_atom": -0.002, "structure_is_by_analogy": true}, {"formula": "Ru", "share_of_atoms": 0.125}], "energy_above_that_mixture_meV_per_atom": -241}, "measured": ["The measured Debye temperature is 258 K, from the low-temperature heat capacity, on a single crystal (Bogdanov et al., arXiv:cond-mat/0703563, 2007).", "The measured heat capacity is 25 J/(K·mol of atoms), at 300 K, by calorimetry (Bogdanov et al., arXiv:cond-mat/0703563, 2007).", "A measured gap includes the effects of vibrations and of spin–orbit coupling, which usually narrow it, and an optical one is lower again by the exciton's binding. Where the gap is indirect, a value that isn't said to be direct or indirect may be the lowest direct gap."], "notes_on_the_results": {"notes": ["With a gap as narrow as this crystal's, r²SCAN can put the wrong valley lowest, as it does in Ge.", "The crystal's relaxation began in space group P-4n2 with 16 atoms in the primitive cell, and ended within 0.03 Å of the higher symmetry of space group P4_2/mnm.", "The relaxed crystal is itself among the listed phases, one from the Materials Project, and the Materials Project or the COD lists a sample in that entry's space group, which needn't be the relaxed crystal's.", "No moments survive from a start with parallel spins.", "The band gap is indirect, from a point near k = (0.46, 0.42, 0.5) to a point near k = (0, 0, 0.4). The least direct gap lies at a point near k = (0.4, 0.4, 0). Here k is in the reciprocal axes of the conventional cell."]}, "run_times": {"relaxation_and_ground_state": ["The learned potential PET-MAD, first guess at the structure, which DFT may not use (16 atoms): 10 s on 4 vCPUs (Intel Xeon).", "r²SCAN single point, 3 runs (16 atoms): from 18 s (108 k-points) to 53 s (36 k-points, spin-polarised) on 4 vCPUs (AMD EPYC), summing to 95 s.", "r²SCAN relaxation (16 atoms, 48 k-points, 9 steps): 2.7 min on 4 vCPUs (AMD EPYC).", "r²SCAN single point with band energies, 2 runs (16 atoms, 108 k-points): 8 s (bands at 34 k-points) and 15 s (bands at 60 k-points) on 16 vCPUs (AMD EPYC).", "r²SCAN single point with band energies (16 atoms, 108 k-points, bands at 20 k-points): 23 s on 4 vCPUs (AMD EPYC).", "Together these used 25 vCPU-minutes."]}}